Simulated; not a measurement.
{"formula": "Sr2MgPt7P3", "space_group": "I-4m2", "property": "optical response and colour of a metal", "method": {"name": "r²SCAN", "program": "dft", "known_error": "In our tests on 21 metals, its reflectance near 633 nm missed the measured one by 4 percentage points in the median, but by 19 to 28 in copper, TiN and AuAl₂, and in an earlier test by 38 in VN."}, "notes": ["The spectrum is that of independent particles, without local fields or spin–orbit coupling. The free electrons' damping isn't calculated, but taken as 0.1 eV. The transitions between bands are smeared by 0.1 eV, and their lifetimes, which would smooth peaks and dips, are left out.", "A reflectance is a flat surface's at normal incidence, and the colour is that of its mirror reflection in daylight. They and ε are means over polarisations. The film is free-standing and has that mean ε, and the sunlight is AM1.5G. The sphere is far smaller than the wavelength, and a value for a range is a mean over photon energy.", "The lowest plasmon is taken as the first energy at which ε₁ rises through zero with an ε₂ under 2, or under 5 if that zero is sharp. The strongest peak of energy loss can lie far higher. Over 8 eV ε₁ often grazes zero, so the plasmon can be many eV wide, and another zero could have counted. Its energy hasn't been tested against measurement."], "values": {"unscreened_plasma_energy_of_free_electrons_eV": 2.45, "least_unscreened_plasma_energy_over_polarisations_eV": 1.27, "polarisation_of_plasmon_and_onset": "across c", "lowest_plasmon_eV": 15.54, "interband_onset_eV": null, "reflectance_percent": {"450 nm": 46, "550 nm": 54, "633 nm": 57, "650 nm": 59}, "permittivity_at_633_nm": {"ε1": -3.9, "ε2": 17}, "interband_ε2": {"0.5 eV": 41, "0.75 eV": 42, "1 eV": 48, "1.25 eV": 41, "1.5 eV": 35, "2 eV": 17, "3 eV": 12, "5 eV": 6.2}, "plasmonic_quality_−ε1/ε2_at_633_nm": 0.23, "colour_CIELAB": {"L*": 78, "a*": 1, "b*": 7, "C*": 7}, "sunlight_absorbed_by_an_opaque_piece_percent": 42, "daylight_through_a_10_nm_film_percent": 29, "width_of_hyperbolic_range_eV": 0.0, "absorption_of_a_small_sphere_in_water_um2_per_um3": {"400 to 700 nm": 19, "700 to 1350 nm": 3.9}, "mean_interband_ε2_from_800_to_2500_nm": 42}, "structure": {"cell": {"a": 4.099, "c": 27.047}, "sites": [["Sr", "4e", 0, 0, 0.1649], ["Mg", "2a", 0, 0, 0], ["Pt", "2b", 0, 0, 0.5], ["Pt", "4e", 0, 0, 0.2931], ["Pt", "4f", 0, 0.5, 0.0714], ["Pt", "4f", 0, 0.5, 0.5726], ["P", "2c", 0, 0.5, 0.25], ["P", "4e", 0, 0, 0.3801]], "relaxed_in": "r²SCAN", "starting_structure": "a calculated one, made by putting other elements into a structure from the Materials Project or the Crystallography Open Database and relaxing it with the learned potential PET-OMat"}, "ground_state": {"method": "r²SCAN", "program": "dft", "energy_above_hull_meV_per_atom": 0, "magnetic_order": "none"}, "notes_on_the_results": {"notes": ["The free electrons' plasma energy is 2.45 eV (2.9 across c and 1.3 along c). The plasmon is given for light polarised across c, where the crystal conducts best. That polarisation's ε₁ first rises through zero at 0.38 eV, but with an ε₂ of 60 that is too damped to count as a plasmon. The lowest zero that is sharp, or has little loss, is the plasmon at 15.54 eV.", "Up to 8 eV, the mean ε₂ of the transitions between bands has a local peak of 48 at 1.0 eV. For light polarised across c, the ε₂ of the transitions between bands is already over 1 at 0.3 eV, the lowest energy that is looked at, so no onset is given. A clear window, in which it stays under 1 just above the plasmon, is looked for only where the plasmon lies under 5 eV.", "At 633 nm, by axis, ε is −6.6 + 15i across c and 1.5 + 20i along c. Depending on the polarisation, it reflects 60% across c and 53% along c, a contrast of 7 points.", "The absorption of a small sphere of it in water has no strong, clear peak between 0.5 and 5 eV, but rises to 58 μm² per μm³ by 5 eV. The sphere's plasmon needs ε₁ near −3.5 and a small ε₂.", "From 1.89 eV to 2.64 eV, ε₁ is negative for one polarisation and positive for another, and that is the widest of several such stretches. But to count as hyperbolic it has to be larger in size than ε₂ in both, and no such range is 0.05 eV wide. Within that stretch it comes nearest at 2.48 eV, where ε is −1.7 + 9.5i across c and 2.1 + 18i along c."]}, "run_times": {"this_property": ["r²SCAN single point with independent-particle optics (13 atoms, 256 k-points, 128-point k-mesh for the optics, 200 bands, k·p interpolation between the k-points): 2.4 min on 4 vCPUs (AMD EPYC)."]}}